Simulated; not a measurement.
{"property": "hyperfine couplings of a paramagnetic defect, as ESR and ENDOR would see them", "host": "monoclinic HfO₂", "formula": "HfO2", "defect": "Pd on a site of Hf", "symbol": "Pd_Hf", "charge": 1, "spin_S": "1/2", "method": "Every coupling is calculated by DFT, and not measured, in the plane-wave PAW program VASP 6.6.1 (a patched build), with the tensors as in Szász, Hornos, Marsman and Gali (Phys. Rev. B 88, 075202). Each is under its method's name: the screened hybrid HSE06; DD-PBE0, an unscreened hybrid with a share of 1/ε∞ = 0.22 of exact exchange (with ε∞ from r²SCAN in our DFT code); the meta-GGA r²SCAN; or the GGA PBEsol. With less exact exchange a trapped carrier tends to spread further. The cell has 144 sites, on r²SCAN's lattice from our DFT code, with the Γ point alone, a cutoff of 400 eV and the PAW files Hf_sv, O and Pd_sv_GW. The starting structure and the spin came from an earlier search over sites, shapes and spins, in r²SCAN and HSE06 in our DFT code. HSE06 relaxed it at that spin, aiming at forces under 0.05 eV/Å. Each method was then made self-consistent at that one structure and spin, from HSE06's orbitals. The contact term includes VASP's perturbative term for the core's polarisation at O and Pd, which VASP finds with a GGA's potential in every method. It leaves out the frozen core's polarisation at Hf. No quadrupole coupling is given for Pd and Hf, as the field gradient there depends too much on the PAW file or on spin–orbit coupling. The calculation is scalar-relativistic, with no spin–orbit coupling, and so has no g shift and no orbital term. It has no vibrations either. Nuclear spins, moments and abundances are from EasySpin's table, after Stone (IAEA INDC(NDS)-0658 and 0650).", "lab_check": "For transition-metal guests' own nuclei, the method missed its check against 28 measured couplings: HSE06's median error in a coupling's size was 39%, with 8 within 30%. DD-PBE0's was 39%, r²SCAN's 51% and PBEsol's 48%. Even the 16 d³ and d⁵ ions of V to Fe, which have little orbital moment, were all too small in size in HSE06, by 30 to 57%. The 5 d⁷ and d⁸ ions of Co, Ni and Cu, whose orbital term is left out, were all too large, by 15 to 216%. For nuclei other than transition-metal guests' own, the method passed its check against 73 measured couplings of 45 centres: HSE06's median error in a coupling's size was 7%, with 65 within 30%. DD-PBE0's was 7%, r²SCAN's 10% and PBEsol's 19%. HSE06's median error in 16 measured quadrupole couplings' sizes was 8%, and 58 of 71 centres had the point group of their source's model. Signs weren't checked, and many of the measured values were read from abstracts or from others' tables. Another 8 measured centres have no finished calculation.", "known_error": "In tests in HSE06 on a few centres, the largest coupling of the atom with the most spin changed by up to 7% in a cell twice as large (5 centres, in SiC, AlN, Si₃N₄ and HfO₂), by up to 3% with a higher cutoff and finer grids (9 centres), and by under 1% when relaxed further (10). In the first two of those tests, weaker couplings changed by up to 11% and 6%. All of those were at the Γ point. For five more centres in smaller cells of InGaZnO₄, In₂O₃ and ZnO, three of them at a mean-value point, the higher cutoff and finer grids changed none by over 4%. In narrower gaps the spin reaches further, and the errors are larger: for Se⁺ in Si, in PBEsol, 512 sites on a mesh changed the nearest Si's coupling by about 20%, and a weaker one by over a factor of two. Each PAW file was tested on a few small radicals or free ions, against all-electron X2C in PySCF in the same functional, with the coupling's operator by our own code. Each isotope below has VASP's error in a for the worst test with s-like spin, and for the worst with pure p or d spin, whose a comes from polarisation alone, where there was such a test. Those errors are percentages of the all-electron HSE06 value, and a positive one lies on the side away from zero. With p or d spin, much of r²SCAN's and PBEsol's difference from HSE06 in a is this error in the core's treatment, so b and the atoms' spins compare the functionals more fairly. The field gradients weren't tested in that way. Quadrupole couplings of B, Zn, Ga, Ge and In may be somewhat off. Searching 47 defects again, with three times the random moves, found a state that was over 0.1 eV lower at 5 of their 154 stable charges (3%), all in oxides.", "definitions": "Couplings are for H = S·A·I, with the state's whole spin S, and include the sign of the isotope's magnetic moment. The isotropic part a is the contact term. The axial part b is half of the dipolar principal value of largest size, so an axial tensor has a + 2b along its axis and a − b across it. At g = 2, 28.0 MHz splits a line by 1 mT. Vzz is the electric field gradient's principal value of largest size, and η is |Vxx − Vyy|/|Vzz|. In the methods other than HSE06, b and Vzz are from the principal values whose axes lie nearest to HSE06's. An atom's spin is the net spin, in electrons, of all the space that is nearer to it than to any other atom, so a vacancy's is shared among its neighbours. The parts by angular momentum are those within its PAW sphere, which misses much of a diffuse orbital and can take in some of a neighbour's. Places are in Å from the defect's middle. They and the axes are in the Cartesian frame of the primitive cell below. A small v is a vacancy.", "notes": ["Spin lies in the d shell of Pd. Except in high-spin d⁵ and octahedral d³, the missing orbital term can change its couplings by up to a factor of three, or even their sign."], "structure_in_HSE06": {"in_words": "One Pd lies 0.32 Å from a 7-fold site of Hf, with 6 O at 1.94 to 2.11 Å.", "atoms_as_element_x_y_z_spin": ["Pd 0.00 0.00 0.00 0.05", "O -1.69 -0.95 -0.05 0.00", "O -0.71 0.83 -1.61 0.00", "O 1.06 -1.36 -0.95 -0.01", "O -1.03 1.44 0.95 0.86", "O 1.58 1.20 -0.63 0.00", "O 0.73 -1.16 1.61 0.00", "O 1.32 1.40 2.11 0.00"]}, "spin_on_all_atoms_by_element": {"HSE06": {"Hf": -0.02, "O": 0.97, "Pd": 0.05}, "DD-PBE0": {"Hf": -0.02, "O": 0.96, "Pd": 0.06}, "r²SCAN": {"Hf": -0.03, "O": 0.93, "Pd": 0.1}, "PBEsol": {"Hf": -0.03, "O": 0.89, "Pd": 0.14}}, "isotopes": {"¹⁰⁵Pd": {"I": "5/2", "γ/2π_MHz/T": -1.959, "Q_barn": 0.66, "natural_abundance_percent": 22.33, "tests_on_radicals": {"with pure d spin": {"all_electron_a_in_HSE06_MHz": 134, "VASP's_error_percent": {"HSE06": 2, "r²SCAN": 11, "PBEsol": 0}}}}, "¹⁷O": {"I": "5/2", "γ/2π_MHz/T": -5.774, "Q_barn": -0.0256, "natural_abundance_percent": 0.038, "tests_on_radicals": {"with s-like spin": {"all_electron_a_in_HSE06_MHz": -275, "VASP's_error_percent": {"HSE06": 3, "r²SCAN": 15, "PBEsol": 6}}, "with pure p spin": {"all_electron_a_in_HSE06_MHz": -58.8, "VASP's_error_percent": {"HSE06": 5, "r²SCAN": 69, "PBEsol": 19}}, "VASP's_error_in_b_in_HSE06_percent": 2}}, "¹⁷⁷Hf": {"I": "7/2", "γ/2π_MHz/T": 1.728, "Q_barn": 3.37, "natural_abundance_percent": 18.6, "tests_on_radicals": {"with pure d spin": "none", "with s-like spin": {"all_electron_a_in_HSE06_MHz": 511, "VASP's_error_percent": {"HSE06": 10, "r²SCAN": 10, "PBEsol": 12}}, "VASP's_error_in_b_in_HSE06_percent": -7}}}, "about_the_shells": "No symmetry was imposed on the runs. The approximate point group has those of the crystal's operations that keep the nearby atoms within 0.07 Å (0.2 Å in a flexible network, if its bonds match), and the main spins and their couplings within 15%, in HSE06 or on a mesh if one was run. Spins and tensors are averaged over it, since the supercell and its k-point often have less symmetry than the defect. Where they split like nuclei by more than that, the group found is too low. A shell is the nuclei of one element that lie about as far from the defect's middle and whose principal values match within about 5% of the largest, by symmetry or by chance. Its values are their mean, and its place, neighbours and axis are those of one of them. Only the defect's own atoms, those with the most spin and the most strongly coupled are given, and none that lies nearly as close to the defect's image in the next cell. The values are for one frozen structure, whose spin can be gathered on fewer atoms than ESR finds. A real centre that hops or tunnels between like distortions shows their average, and one on another of the host's sites may differ.", "approximate_point_group": "C1", "shells": [{"nucleus": "¹⁰⁵Pd", "count": 1, "role": "the defect's own", "place_Å": "0.00 0.00 0.00", "from_the_nearest_atom_with_the_most_spin_Å": 2.01, "neighbours": "6 O at 1.94 to 2.11 Å", "spin_on_each_atom": {"HSE06": 0.05, "DD-PBE0": 0.057, "r²SCAN": 0.098, "PBEsol": 0.137}, "spin_in_its_sphere_in_HSE06": {"s": -0.001, "p": -0.003, "d": 0.054}, "isotropic_a_MHz": {"HSE06": 19.8, "DD-PBE0": 19.7, "r²SCAN": 18.7, "PBEsol": 16.5}, "core's_part_of_a_in_HSE06_MHz": 2.36, "axial_b_MHz": {"HSE06": 3.64, "DD-PBE0": 4.05, "r²SCAN": 6.11, "PBEsol": 8.83}, "principal_values_in_HSE06_MHz": [27.1, 16.9, 15.5], "axis_of_b_in_HSE06": "0.76 -0.05 0.65"}, {"nucleus": "¹⁷O", "count": 1, "role": "the one with the most spin in HSE06", "place_Å": "-1.03 1.44 0.95", "neighbours": "1 Pd at 2.01 Å and 2 Hf at 2.32 to 2.33 Å", "spin_on_each_atom": {"HSE06": 0.863, "DD-PBE0": 0.845, "r²SCAN": 0.734, "PBEsol": 0.538}, "spin_in_its_sphere_in_HSE06": {"s": 0.013, "p": 0.697}, "isotropic_a_MHz": {"HSE06": -57.6, "DD-PBE0": -54.2, "r²SCAN": -94.1, "PBEsol": -22.5}, "core's_part_of_a_in_HSE06_MHz": 112, "axial_b_MHz": {"HSE06": -126, "DD-PBE0": -124, "r²SCAN": -109, "PBEsol": -78.0}, "principal_values_in_HSE06_MHz": [-310, 74.1, 63.3], "axis_of_b_in_HSE06": "0.52 0.66 -0.54", "quadrupole_coupling_eQVzz/h_MHz": {"HSE06": -12.4, "DD-PBE0": -12.0, "r²SCAN": -9.6, "PBEsol": -4.98}, "η_in_HSE06": 0.8}, {"nucleus": "¹⁷O", "count": 1, "place_Å": "-1.53 0.83 3.56", "from_the_nearest_atom_with_the_most_spin_Å": 2.72, "neighbours": "3 Hf at 2.04 to 2.18 Å", "spin_on_each_atom": {"HSE06": 0.051, "DD-PBE0": 0.055, "r²SCAN": 0.074, "PBEsol": 0.086}, "spin_in_its_sphere_in_HSE06": {"s": 0.002, "p": 0.047}, "isotropic_a_MHz": {"HSE06": -10.0, "DD-PBE0": -9.59, "r²SCAN": -13.5, "PBEsol": -6.64}, "core's_part_of_a_in_HSE06_MHz": 7.53, "axial_b_MHz": {"HSE06": -9.05, "DD-PBE0": -9.65, "r²SCAN": -12.4, "PBEsol": -13.4}, "principal_values_in_HSE06_MHz": [-28.1, -1.14, -0.77], "axis_of_b_in_HSE06": "-0.23 0.12 0.97", "quadrupole_coupling_eQVzz/h_MHz": {"HSE06": 1.42, "DD-PBE0": 1.4, "r²SCAN": 1.36, "PBEsol": 1.2}, "η_in_HSE06": 0.87}, {"nucleus": "¹⁷O", "count": 1, "place_Å": "-1.61 4.15 -0.05", "from_the_nearest_atom_with_the_most_spin_Å": 2.94, "neighbours": "3 Hf at 2.03 to 2.16 Å", "spin_on_each_atom": {"HSE06": 0.026, "DD-PBE0": 0.029, "r²SCAN": 0.041, "PBEsol": 0.052}, "spin_in_its_sphere_in_HSE06": {"s": 0.001, "p": 0.024}, "isotropic_a_MHz": {"HSE06": -4.19, "DD-PBE0": -3.99, "r²SCAN": -6.42, "PBEsol": -2.71}, "core's_part_of_a_in_HSE06_MHz": 3.97, "axial_b_MHz": {"HSE06": -4.86, "DD-PBE0": -5.19, "r²SCAN": -7.0, "PBEsol": -8.18}, "principal_values_in_HSE06_MHz": [-13.9, 0.81, 0.53], "axis_of_b_in_HSE06": "-0.43 0.90 0.02", "quadrupole_coupling_eQVzz/h_MHz": {"HSE06": -1.13, "DD-PBE0": -1.13, "r²SCAN": -1.2, "PBEsol": -1.14}, "η_in_HSE06": 0.72}, {"nucleus": "¹⁷⁷Hf", "count": 1, "place_Å": "-2.91 2.78 0.69", "from_the_nearest_atom_with_the_most_spin_Å": 2.33, "neighbours": "7 O at 2.03 to 2.33 Å", "spin_on_each_atom": {"HSE06": -0.009, "DD-PBE0": -0.009, "r²SCAN": -0.01, "PBEsol": -0.008}, "spin_in_its_sphere_in_HSE06": {"p": -0.001, "d": -0.008}, "isotropic_a_MHz": {"HSE06": -12.5, "DD-PBE0": -12.2, "r²SCAN": -12.3, "PBEsol": -9.82}, "axial_b_MHz": {"HSE06": -0.6, "DD-PBE0": -0.58, "r²SCAN": -0.57, "PBEsol": -0.34}, "principal_values_in_HSE06_MHz": [-13.7, -12.2, -11.5], "axis_of_b_in_HSE06": "0.81 -0.57 -0.09"}, {"nucleus": "¹⁷⁷Hf", "count": 1, "place_Å": "-0.29 2.34 2.96", "from_the_nearest_atom_with_the_most_spin_Å": 2.32, "neighbours": "7 O at 2.04 to 2.32 Å", "spin_on_each_atom": {"HSE06": -0.01, "DD-PBE0": -0.01, "r²SCAN": -0.01, "PBEsol": -0.008}, "spin_in_its_sphere_in_HSE06": {"p": -0.001, "d": -0.009}, "isotropic_a_MHz": {"HSE06": -12.0, "DD-PBE0": -11.7, "r²SCAN": -12.2, "PBEsol": -10.1}, "axial_b_MHz": {"HSE06": -0.6, "DD-PBE0": -0.58, "r²SCAN": -0.57, "PBEsol": -0.33}, "principal_values_in_HSE06_MHz": [-13.2, -11.7, -11.0], "axis_of_b_in_HSE06": "0.31 0.53 0.79"}, {"nucleus": "¹⁷O", "count": 1, "place_Å": "1.06 -1.36 -0.95", "from_the_nearest_atom_with_the_most_spin_Å": 3.97, "neighbours": "1 Pd at 1.97 Å and 3 Hf at 2.16 to 2.30 Å", "spin_on_each_atom": {"HSE06": -0.01, "DD-PBE0": -0.009, "r²SCAN": 0.001, "PBEsol": 0.013}, "spin_in_its_sphere_in_HSE06": {"s": -0.001, "p": -0.009}, "isotropic_a_MHz": {"HSE06": 4.17, "DD-PBE0": 3.97, "r²SCAN": 2.86, "PBEsol": 2.11}, "core's_part_of_a_in_HSE06_MHz": -1.43, "axial_b_MHz": {"HSE06": 2.83, "DD-PBE0": 2.82, "r²SCAN": 3.16, "PBEsol": 3.18}, "principal_values_in_HSE06_MHz": [9.83, 2.73, -0.05], "axis_of_b_in_HSE06": "-0.61 0.63 0.48", "quadrupole_coupling_eQVzz/h_MHz": {"HSE06": -7.4, "DD-PBE0": -7.33, "r²SCAN": -6.83, "PBEsol": -6.1}, "η_in_HSE06": 0.11}, {"nucleus": "¹⁷⁷Hf", "count": 1, "place_Å": "-0.81 0.16 5.50", "from_the_nearest_atom_with_the_most_spin_Å": 4.73, "neighbours": "7 O at 2.04 to 2.26 Å", "spin_on_each_atom": {"HSE06": 0.001, "DD-PBE0": 0.001, "r²SCAN": 0.0, "PBEsol": 0.0}, "isotropic_a_MHz": {"HSE06": 0.34, "DD-PBE0": 0.34, "r²SCAN": -0.27, "PBEsol": -1.18}, "axial_b_MHz": {"HSE06": 0.56, "DD-PBE0": 0.59, "r²SCAN": 0.64, "PBEsol": 0.52}, "principal_values_in_HSE06_MHz": [1.46, -0.25, -0.2], "axis_of_b_in_HSE06": "0.45 -0.36 0.82"}], "agreement_between_methods": {"about": "Each is against HSE06. The overlap is 1 − Σ|s − s′|/Σ(|s| + |s′|) over all atoms, and is 1 where their spins are the same. The counts and the mean are over the shells above that have a principal value of 5 MHz or more in HSE06, and the mean is of the changes' sizes, in the principal value whose axis lies nearest to that of HSE06's largest. DD-PBE0 has nearly HSE06's share of exact exchange in this host, so their agreement is little test.", "DD-PBE0": {"overlap_of_the_atoms'_spins": 0.98, "shells_with_the_same_sign_of_a": "7 of 7", "same_strongest_shell": true, "mean_change_in_the_largest_principal_value_percent": 3}, "r²SCAN": {"overlap_of_the_atoms'_spins": 0.87, "shells_with_the_same_sign_of_a": "7 of 7", "same_strongest_shell": true, "mean_change_in_the_largest_principal_value_percent": 15}, "PBEsol": {"overlap_of_the_atoms'_spins": 0.68, "shells_with_the_same_sign_of_a": "7 of 7", "same_strongest_shell": true, "mean_change_in_the_largest_principal_value_percent": 26}}, "host_crystal": {"space_group": "P2_1/c", "primitive_cell_Å": ["5.1136 0.0000 -0.0068", "0.0000 5.1816 0.0000", "-0.8647 0.0000 5.2237"], "supercell_matrix": [[-1, 2, -1], [1, 2, 1], [2, -1, -1]], "nearest_image_Å": 12.4}, "run_times": ["a rough start in PBEsol or PBEsol+U, an HSE06 relaxation, and the couplings in HSE06 and then in the three other methods, in VASP (144 atoms): 7,404 s on 16 vCPUs (Intel Xeon)."]}